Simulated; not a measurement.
{"series": "H on P's site in AlP, at each charge, as a scatterer of heat", "what_changes": "the charge", "about": "These values are gathered from the members' own records, and the series may have further members that aren't given here. A pair of members is compared in the methods that have both. The methods disagree on it if two put it in opposite orders, each by more than any stated margin, and it's otherwise too close to tell if one is within that margin. Signs are counted likewise. A percentage is null where the mean size is within the margin. Agreement between methods doesn't show that they're right.", "quantities": [{"quantity": "the thermal resistivity that 1e20 defects per cm³ add at 300 K, in m K/kW", "methods_and_checks": ["Each value is from VASP's force constants in that method, our T-matrix for one defect, and phono3py's Boltzmann equation, with our own sum over the three lowest branches. HSE06 and PBEsol take part of their force constants from r²SCAN, so the three aren't independent. Scattering by free carriers is left out, and for dopants that give them the measured added resistivity is typically four times r²SCAN's. For other impurities r²SCAN's is typically off by a factor of 1.6, either way. Both missed our pass mark of 1.5. Defects nearly always lower the conductivity, so the tally of signs says little here."], "members": [{"member": "a charge of +2", "note": "In r²SCAN the guest has moved 0.8 Å off the site of the P that it replaces, so it isn't a plain substitution.", "r²SCAN": 14.3, "HSE06": 14.9, "PBEsol": 17.1}, {"member": "a charge of 0", "note": "In r²SCAN the guest has moved 1.3 Å off the site of the P that it replaces, so it isn't a plain substitution, and is more like an interstitial beside a vacancy.", "r²SCAN": 15.8, "HSE06": 14.8, "PBEsol": 18.4}], "agreement": {"all methods": {"on_each_member's_sign": {"agree": 2, "disagree": 0}, "on_each_pair's_order": {"agree": 0, "disagree": 1}}, "HSE06 against r²SCAN": {"on_each_member's_sign": {"agree": 2, "disagree": 0}, "on_each_pair's_order": {"agree": 0, "disagree": 1}, "mean_difference": -0.2, "mean_absolute_difference_as_percent_of_the_mean_size": 5.3, "mean_absolute_difference_in_changes_between_members_as_percent_of_their_mean_size": 106.7}, "PBEsol against r²SCAN": {"on_each_member's_sign": {"agree": 2, "disagree": 0}, "on_each_pair's_order": {"agree": 1, "disagree": 0}, "mean_difference": 2.7, "mean_absolute_difference_as_percent_of_the_mean_size": 17.9, "mean_absolute_difference_in_changes_between_members_as_percent_of_their_mean_size": 13.3}}}, {"quantity": "the fall in the conductivity, as a mean over directions, at 300 K with 1e20 defects per cm³, in per cent", "methods_and_checks": ["Each value is from VASP's force constants in that method, our T-matrix for one defect, and phono3py's Boltzmann equation, with our own sum over the three lowest branches. HSE06 and PBEsol take part of their force constants from r²SCAN, so the three aren't independent. Scattering by free carriers is left out, and for dopants that give them the measured added resistivity is typically four times r²SCAN's. For other impurities r²SCAN's is typically off by a factor of 1.6, either way. Both missed our pass mark of 1.5. Defects nearly always lower the conductivity, so the tally of signs says little here."], "members": [{"member": "a charge of +2", "note": "In r²SCAN the guest has moved 0.8 Å off the site of the P that it replaces, so it isn't a plain substitution.", "r²SCAN": 60.6, "HSE06": 61.4, "PBEsol": 59.0}, {"member": "a charge of 0", "note": "In r²SCAN the guest has moved 1.3 Å off the site of the P that it replaces, so it isn't a plain substitution, and is more like an interstitial beside a vacancy.", "r²SCAN": 63.0, "HSE06": 61.2, "PBEsol": 60.8}], "agreement": {"margin": 1.0, "all methods": {"on_each_member's_sign": {"agree": 2, "disagree": 0}, "on_each_pair's_order": {"agree": 0, "disagree": 0, "too_close_to_tell": 1}}, "HSE06 against r²SCAN": {"on_each_member's_sign": {"agree": 2, "disagree": 0}, "on_each_pair's_order": {"agree": 0, "disagree": 0, "too_close_to_tell": 1}, "mean_difference": -0.5, "mean_absolute_difference_as_percent_of_the_mean_size": 2.1, "mean_absolute_difference_in_changes_between_members_as_percent_of_their_mean_size": 108.3}, "PBEsol against r²SCAN": {"on_each_member's_sign": {"agree": 2, "disagree": 0}, "on_each_pair's_order": {"agree": 1, "disagree": 0}, "mean_difference": -1.9, "mean_absolute_difference_as_percent_of_the_mean_size": 3.1, "mean_absolute_difference_in_changes_between_members_as_percent_of_their_mean_size": 25.0}}}, {"quantity": "the guest's mean stiffness against being moved alone, as a change in per cent from that of the atom that it replaces", "methods_and_checks": ["Each value is from VASP's force constants in that method, our T-matrix for one defect, and phono3py's Boltzmann equation, with our own sum over the three lowest branches. HSE06 and PBEsol take part of their force constants from r²SCAN, so the three aren't independent. Scattering by free carriers is left out, and for dopants that give them the measured added resistivity is typically four times r²SCAN's. For other impurities r²SCAN's is typically off by a factor of 1.6, either way. Both missed our pass mark of 1.5."], "members": [{"member": "a charge of +2", "note": "In r²SCAN the guest has moved 0.8 Å off the site of the P that it replaces, so it isn't a plain substitution.", "r²SCAN": -83.0, "HSE06": -83.0, "PBEsol": -82.0}, {"member": "a charge of 0", "note": "In r²SCAN the guest has moved 1.3 Å off the site of the P that it replaces, so it isn't a plain substitution, and is more like an interstitial beside a vacancy.", "r²SCAN": -74.0, "HSE06": -76.0, "PBEsol": -74.0}], "agreement": {"margin": 2.0, "all methods": {"on_each_member's_sign": {"agree": 2, "disagree": 0}, "on_each_pair's_order": {"agree": 1, "disagree": 0}}, "HSE06 against r²SCAN": {"on_each_member's_sign": {"agree": 2, "disagree": 0}, "on_each_pair's_order": {"agree": 1, "disagree": 0}, "mean_difference": -1.0, "mean_absolute_difference_as_percent_of_the_mean_size": 1.3, "mean_absolute_difference_in_changes_between_members_as_percent_of_their_mean_size": 22.2}, "PBEsol against r²SCAN": {"on_each_member's_sign": {"agree": 2, "disagree": 0}, "on_each_pair's_order": {"agree": 1, "disagree": 0}, "mean_difference": 0.5, "mean_absolute_difference_as_percent_of_the_mean_size": 0.6, "mean_absolute_difference_in_changes_between_members_as_percent_of_their_mean_size": 11.1}}}]}